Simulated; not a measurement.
{"material": "amorphous As₉Se₉₁", "nominal_atomic_percent": {"As": 9.0, "Se": 91.0}, "how_its_cells_were_made": "A learned potential (a NEP) cooled 6 melts of about 100 atoms (starting temperature 1200 K) at 0.7 K/ps, under 0.3 GPa, and another, PET-MAD, annealed them. VASP, in r²SCAN+rVV10 without spin, then relaxed each glass's atoms and volume at 0 K. The melts were cooled under a load, which was chosen to bring six trial glasses near their measured densities. So fast a quench leaves more disorder than a real glass has, and the composition may really crystallise or unmix.", "cell": "Number 6 of 6. One cell's values scatter about the glass's.", "atoms_in_the_cell": {"As": 8, "Se": 89}, "structure": {"method": "A learned potential's quench, last relaxed in r²SCAN+rVV10 by our DFT code.", "cubic_cell_side_angstrom": 14.375, "positions_angstrom": {"As": [[9.96, 10.94, 8.18], [3.3, 11.73, 13.36], [12.39, 6.66, 5.47], [7.9, 9.27, 5.68], [10.16, 4.04, 4.43], [10.49, 0.89, 1.25], [4.96, 6.1, 13.88], [13.91, 7.64, 3.69]], "Se": [[8.36, 2.62, 3.71], [8.0, 10.9, 13.4], [6.63, 14.3, 4.81], [11.99, 2.53, 4.8], [13.86, 3.02, 11.69], [8.06, 4.06, 10.47], [0.31, 13.51, 6.54], [1.49, 6.6, 11.95], [7.39, 1.48, 6.62], [13.81, 12.29, 11.28], [9.08, 12.54, 9.75], [8.74, 0.81, 12.38], [14.07, 11.25, 4.43], [5.03, 11.18, 0.6], [5.83, 8.76, 8.6], [13.1, 9.05, 10.86], [6.75, 0.1, 0.6], [3.88, 9.91, 11.9], [1.39, 1.99, 4.72], [5.45, 6.45, 7.98], [1.89, 1.98, 2.43], [2.09, 3.46, 9.06], [7.59, 8.49, 10.06], [5.96, 13.15, 11.5], [1.72, 7.22, 7.44], [10.82, 4.75, 11.12], [7.85, 6.08, 1.83], [11.49, 11.19, 0.16], [7.85, 4.38, 12.71], [0.41, 5.26, 0.96], [8.84, 13.51, 1.31], [13.08, 4.48, 7.92], [5.2, 6.13, 11.52], [10.07, 5.12, 13.35], [1.19, 13.07, 1.2], [12.55, 8.22, 7.18], [10.21, 11.41, 12.65], [3.42, 11.27, 10.01], [13.9, 14.16, 14.29], [1.79, 9.55, 7.01], [9.17, 2.88, 1.49], [13.01, 13.12, 3.46], [5.03, 2.46, 11.36], [10.05, 9.6, 4.63], [11.34, 8.16, 12.34], [8.14, 11.43, 6.7], [0.61, 8.8, 12.18], [4.94, 8.33, 2.08], [10.88, 13.43, 4.43], [12.89, 6.14, 1.98], [7.74, 8.59, 13.38], [3.44, 4.26, 14.31], [5.22, 13.21, 1.79], [3.78, 6.75, 6.38], [6.68, 12.36, 9.38], [4.83, 3.38, 5.31], [9.51, 4.65, 6.72], [4.23, 0.29, 11.0], [13.07, 5.3, 11.72], [5.4, 2.27, 7.4], [13.0, 12.16, 7.63], [8.72, 1.58, 10.27], [13.0, 6.49, 9.08], [4.45, 13.93, 5.36], [1.33, 10.95, 0.22], [12.11, 8.78, 14.36], [12.42, 13.26, 9.6], [10.94, 1.26, 13.3], [9.6, 8.61, 8.8], [11.17, 0.74, 6.05], [8.59, 8.15, 1.27], [6.66, 10.4, 3.91], [10.93, 3.49, 8.15], [0.13, 2.92, 1.18], [1.77, 3.21, 11.47], [4.44, 11.89, 6.53], [2.59, 3.91, 5.46], [1.75, 7.75, 3.64], [4.49, 10.3, 4.78], [1.82, 14.15, 8.16], [3.16, 6.61, 10.3], [5.01, 2.65, 13.74], [0.63, 1.88, 8.28], [0.51, 14.2, 12.16], [1.37, 10.64, 9.03], [5.67, 6.37, 3.03], [12.9, 9.72, 2.99], [3.42, 7.77, 0.24], [10.47, 7.34, 4.13]]}}, "density": {"method": "The volume that VASP's r²SCAN+rVV10 gave after the learned potential's quench.", "known_error": "It was about 4% under the measured density in 32 chalcogenide glasses and films.", "g_per_cm3": 4.26}, "thermal_conductivity": {"method": "Calculated by the harmonic theory of Allen and Feldman, in r²SCAN+rVV10 without spin, by our plane-wave PAW DFT code. That relaxed the cell's atoms again at its volume, to 0.003 eV/Å, and found its force constants by perturbation theory, at 300 eV and Γ. They were interpolated to 4×4×4 wavevectors, with the long-ranged forces of the Born charges. A mode's diffusivity sums its couplings to the others by the heat flux, and we gave that sum's delta function a Gaussian's standard deviation of 0.35 meV, which is four spacings of the lower half of the modes. The modes have Bose–Einstein statistics, and the structure is frozen at every temperature. Anharmonicity, the long free paths of sound waves, any electrons' heat and a film's interfaces are left out.", "known_error": "It usually reads low, and it failed its check on changes. For about 35 chalcogenide glasses and films at room temperature, it gave a median of about 0.75 of the measured value, and 0.6 to 1.15 for eight in ten. Most bulk selenides read about 0.7, as did Ge₂Sb₂Te₅, the best-measured film, while one laboratory's films and two Te-rich glasses mostly read high. It followed the changes among bulk Ge–Ga–Se glasses, but among like tellurides it did worse than assuming none. Other temperatures are unchecked, and many such glasses soften or crystallise below 600 K.", "at_300_k_w_per_m_k": 0.131, "along_x_y_and_z_at_300_k_w_per_m_k": [0.131, 0.139, 0.123], "by_temperature_w_per_m_k": {"100 K": 0.122, "150 K": 0.127, "200 K": 0.13, "250 K": 0.131, "300 K": 0.131, "400 K": 0.132, "500 K": 0.132, "600 K": 0.132}}, "dielectric_response": {"method": "Perturbation theory in r²SCAN+rVV10 by our DFT code, on one shifted k-point, with the ions' part from the harmonic modes at Γ. One soft mode can dominate that part in a cell.", "known_error": "These weren't checked against measurements, and defect levels in a quenched cell's gap can inflate them. In 99 chalcogenide cells the electronic constant was a median 6% above that of a method in VASP, and the static one 9%.", "electronic_dielectric_constant": 7.74, "static_dielectric_constant": 9.57, "mean_born_charges_e": {"As": 1.52, "Se": -0.14}}, "run_times": ["r²SCAN+rVV10 relaxation, perturbation theory with a field and Allen–Feldman sums in our DFT code (97 atoms): 1,309 s on 16 vCPUs (AMD EPYC)."]}